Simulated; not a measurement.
{"formula": "ScTe", "space_group": "P6_3/mmc", "property": "pair of antisites", "of": {"defect": "Sc and Te on each other's sites", "charge": 0}, "method": {"name": "r²SCAN+rVV10 supercell, relaxed in a fixed cell", "program": "dft", "known_error": "It wasn't checked against measurement; in seven tests a larger cell changed it by up to 0.34 eV, and may change it by more where the two atoms aren't neighbours or leave their sites."}, "notes": ["The values leave out spin–orbit coupling."], "structure": {"cell": {"a": 4.116, "c": 6.901}, "sites": [["Sc", "2a", 0, 0, 0], ["Te", "2c", "1/3", "2/3", 0.25]], "relaxed_in": "r²SCAN+rVV10", "starting_structure": "a calculated one from the Materials Project"}, "values": {"energy_to_exchange_two_nearby_atoms_eV": null}, "ground_state": {"method": "r²SCAN+rVV10", "program": "dft", "energy_above_hull_meV_per_atom": 0, "magnetic_order": "none"}, "notes_on_the_results": {"notes": ["Its energy isn't settled. Its run on the final, finer k-points didn't finish, which leaves only its energy on the relaxation's. Of the 19 atoms over 5.1 Å away, it moves 1 by more than the 0.5 Å that is allowed. The largest such move is Te's 0.51 Å, so the supercell may be too small for it, or the crystal unstable. In a supercell of 48 atoms that repeats every 10.7 Å, the calculation gave 6.76 eV for the exchange of Sc–Te (5.70 Å). The cell's net moment changed by 4.16 μB. A lone swap's energy in this crystal may be very different, so nothing here counts as a value. A learned potential (PET-OMat) gave DFT its first guess.", "The remaining notes are on the crystal's structure and ground state.", "Another structure of this formula, a measured one (COD 2018282) in space group P6_3/mmc too but with its atoms arranged differently, lies 17 meV per atom above the crystal."]}, "run_times": {"this_property": ["The learned potential PET-OMat, relaxations of a supercell with an antisite pair, 2 runs (48 atoms): 17 s (1 defect position) and 54 s (2 defect positions) on 16 vCPUs.", "r²SCAN+rVV10 relaxation in a fixed cell, 6 runs (48 atoms, 3×3×3 k-mesh): from 13 min (5 steps) to 2.0 h (19 steps) on 16 vCPUs, summing to 5.3 h.", "r²SCAN+rVV10 single point, 7 runs: from 14 s (4 atoms, 1,344 k-points) to 10 min (48 atoms, 3×3×3 k-mesh, spin-polarised) on 16 vCPUs (AMD EPYC), summing to 45 min.", "r²SCAN+rVV10 single point (4 atoms, 324 k-points): 9 s on 4 vCPUs (Intel Xeon).", "r²SCAN+rVV10 single point, 2 runs (48 atoms, 3×3×3 k-mesh, spin-polarised): 67 to 74 min each on 32 vCPUs (AMD EPYC).", "r²SCAN+rVV10 single point, with its SCF unconverged, 2 runs (48 atoms, 3×3×3 k-mesh, spin-polarised): 39 to 42 min each on 16 vCPUs (AMD EPYC).", "r²SCAN+rVV10 single point, with its SCF unconverged, 2 runs (48 atoms, 112 k-points, spin-polarised): 2.2 to 4.5 h each on 32 vCPUs.", "r²SCAN+rVV10 single point, out of memory (48 atoms, 112 k-points, spin-polarised): 5 s on 32 vCPUs (AMD EPYC).", "Together these used 409 vCPU-hours.", "Its runs, timed or not, include those on the perfect crystal."]}}